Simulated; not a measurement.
{"formula": "Bi2FeGaO6", "space_group": "P1", "property": "orbital make-up of the electronic states", "method": {"name": "r²SCAN+U (U = 2.5 eV on Fe), with Löwdin's projections of the states", "program": "our DFT code", "known_error": "In our tests on eleven compounds of Cr to Ni, VASP's U, which acts on other orbitals than our DFT code's, gave the d states 1 to 9 points more of the valence edge, in one made the lowest empty state another band's, and moved the d states' centre up by up to 0.4 eV and the anion's p down by up to 0.6 in the five where those were compared, while another choice of orbitals often changes a share by 10 to 60% of itself."}, "notes": ["Our DFT code projects the states on free atoms' orbitals, made orthogonal by Löwdin's method, and our own script averages over energy, so counts and shares are approximate.", "A shell's centre is the mean energy of the middle 80% of its filled states, over all its element's atoms, and its marks are the means around their 10% and 90% points. Its count includes its share of the bonds, so a formally empty shell has one too.", "What a shell has below the lowest energy that is counted, as in the 2s bands of N, O and F, is left out, so its count can be short.", "Energies are from the valence-band top, and states are counted down to −12 eV, or −17 for Bi 6s and Ga 4s. A shell may have gaps between its marks, so its centre is a mean and needn't be a level. Weight in a distant band can pull a mark far out, and the centre too.", "The U lowers the filled states of the shell that it acts on and raises the empty ones, so these figures depend on its size.", "The shares of the highest filled and the lowest empty state are means over any states that are degenerate with them. Those within 0.3 eV can differ, since a flatter band nearby can outweigh that state.", "The rest of the states lies in shells that aren't named, such as most elements' outer s, or in no orbital, as between the atoms. Most metals' empty p shells aren't projected on, so their neighbours' counts and shares take in part of that weight.", "These states are calculated without spin–orbit coupling, which would split Bi 6p.", "The remaining notes are on the crystal's structure and ground state.", "In our tests on oxides, the gap in r²SCAN with a U missed measured ones by 0.5 eV on average, and was about as often too wide as too narrow.", "With spin–orbit coupling a gap in r²SCAN+U is usually too narrow, so it needn't be nearer the real one than the gap without.", "r²SCAN+U can choose the wrong magnetic order, or give one to a crystal that really has none."], "values": {"filled_shells": {"Bi 6s": {"electrons_per_atom": 1.7, "centre_eV": -8.36, "lower_mark_eV": -9.8, "upper_mark_eV": -1.2}, "Bi 6p": {"electrons_per_atom": 1.4, "centre_eV": -3.48, "lower_mark_eV": -5.3, "upper_mark_eV": -1.4}, "Fe 3d": {"electrons_per_atom": 5.7, "centre_eV": -5.4, "lower_mark_eV": -6.7, "upper_mark_eV": -1.5}, "Ga 4s": {"electrons_per_atom": 0.5, "centre_eV": -5.91, "lower_mark_eV": -7.6, "upper_mark_eV": -3.9}, "Ga 4p": {"electrons_per_atom": 0.8, "centre_eV": -3.95, "lower_mark_eV": -6.7, "upper_mark_eV": -1.9}, "O 2p": {"electrons_per_atom": 5.0, "centre_eV": -2.65, "lower_mark_eV": -5.8, "upper_mark_eV": -0.8}}, "shares_within_0.3_eV_of_the_valence_band_top_percent": {"O 2p": 77, "Bi 6s": 13, "Bi 6p": 4, "Fe 3d": 4, "the rest": 2}, "shares_within_0.3_eV_of_the_conduction_band_bottom_percent": {"Fe 3d": 84, "Bi 6p": 9, "O 2p": 4, "the rest": 2}, "shares_of_the_highest_filled_state_percent": {"O 2p": 78, "Bi 6s": 17, "Bi 6p": 3, "Fe 3d": 1, "the rest": 2}, "shares_of_the_lowest_empty_state_percent": {"Bi 6p": 60, "Fe 3d": 15, "O 2p": 7, "Bi 6s": 2, "Ga 4p": 1, "the rest": 15}}, "structure": {"cell": {"a": 3.812, "b": 5.996, "c": 6.049, "alpha": 75.39, "beta": 87.4, "gamma": 87.63}, "sites": [["Bi", "1a", 0, 0, 0], ["Bi", "1a", -0.0485, 0.5078, 0.5097], ["Fe", "1a", 0.5426, 0.5333, 0.0449], ["Ga", "1a", 0.5436, 0.0289, 0.5475], ["O", "1a", 0.0449, 0.0831, 0.6183], ["O", "1a", 0.0405, 0.6066, 0.1032], ["O", "1a", 0.5599, 0.3389, 0.3614], ["O", "1a", 0.5432, 0.8669, 0.8722], ["O", "1a", 0.5854, 0.8196, 0.3733], ["O", "1a", 0.592, 0.3549, 0.8374]], "relaxed_in": "r²SCAN+U (U = 2.5 eV on Fe)", "starting_structure": "a calculated one from the Materials Project"}, "ground_state": {"method": "r²SCAN+U", "program": "our DFT code", "energy_above_hull_meV_per_atom": 20, "magnetic_order": "antiferromagnetic"}, "run_times": {"this_property": ["Our DFT code, r²SCAN+U single point with density of states (20 atoms, 100 k-points, 990-point k-mesh for the density of states, spin-polarised): 6.6 min on 16 vCPUs (AMD EPYC)."]}}